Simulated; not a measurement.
{"title": "On AlN(0001), with three F for every four top Al atoms, one Al atom takes 1 hfac in exchange for the surface's halide", "sort": "ligand exchange", "process": "A model of a step in thermal atomic layer etching. Materials and reagents are varied systematically, so this pair needn't be a known or workable etch.", "surface": "AlN(0001), with three F for every four top Al atoms. The reacting atom is one of the top Al atoms, chosen for its bonds to F. It starts with 3 N and 3 F as neighbours, of which no F is terminal.", "notation": "Each energy is that of its equation's right side less the left, so it's negative where energy is released. What isn't in square brackets is a gas. hfac is hexafluoroacetylacetonate.", "series": [{"series": "On fluorides and fluorinated surfaces, a metal atom takes 1 hfac in exchange for the surface's halide", "what_changes": "the surface", "here": "AlN(0001), with three F for every four top Al atoms"}, {"series": "On AlN(0001), with three F for every four top Al atoms, one Al atom takes 1 of an anionic ligand in exchange for the surface's halide", "what_changes": "the ligand", "here": "hfac"}, {"series": "On AlN(0001), with three F for every four top Al atoms, one Al atom takes one hfac after another", "what_changes": "their number", "here": 1}], "method": {"slab": "The slab was cut from the bulk crystal, with 4 bilayers, and H on three in four of the back's N atoms, which fills its bands. The lowest 2 bilayers and those H are held. A search with a learned potential then led to a lower form of its top, which DFT confirmed and relaxed. For this record DFT relaxed all but the 76 held atoms of the slab's 152 (Al₆₄N₆₄H₁₂F₁₂), in a periodic cell of 12.42 by 12.42 Å at 120° (1.33 nm²) that is 30 Å high.", "dft": "Plane-wave PAW DFT in our DFT code, with a cutoff of 570 eV (around which the plane waves fade out), a 2×2 mesh of k-points shifted from Γ by 0.5 and 0.5 of a step, Gaussian smearing of 0.02 eV and a dipole correction. Each gas is one molecule in a box, at the same cutoff. Structures were converged on r²SCAN+rVV10's own forces, to 0.03 eV/Å unless a doubt says otherwise, by our optimiser, in which a learned potential only chooses the next point. Each energy is then a single point with a search for lower electronic states, magnetic ones included. The values in HSE06-D3(BJ), rev-vdW-DF2, RPBE and ωB97M-V are such single points on r²SCAN+rVV10's structures, and not those methods' own minima or saddles. RPBE has no dispersion term, so can put a state that dispersion binds, as it does a large adsorbed molecule, far too high.", "search": "Each changed surface was searched with the potential PET-MAD-S 1.6, learned from r²SCAN without spin, with D3(BJ) added, in 240 relaxations from random starts, short hot dynamics, ligands placed anew and hops of anions. Only forms in which every ligand is whole and bonded to the reacting atom, and no other metal atom has moved by over 1.6 Å, were counted. Molecules' shapes and spins were searched with the learned potential OrbMol-v2. DFT relaxed the lowest one or few of each, and its own lowest is given. A lower form may exist."}, "known_errors": ["This sort missed our check against the temperatures at which chlorosilanes and TiCl₄ begin to etch fluoride powders, which tests only an order. Over 17 cases, the energy of an atom's whole removal from one flat face in r²SCAN+rVV10 put 28 of 38 like pairs (74%) in the measured order, where the mark was 75% and chance gives 50%. Those cases rest on seven slabs, and no other ligand or sort of surface was tested.", "A search with twice the effort and another seed led DFT to a form of one of the changed surfaces over 0.1 eV lower in 11 of 46 repeated cases (by up to 1.33 eV). Those repeats were made without any deeper search. On halides, slabs with 1.5 to 2.1 times the atoms changed 12 cases' energies by 0.076 eV on average (2.1% of their mean size), and by at most 0.22. VASP, on the same structures and where it found the same total moments, changed 26 cases' energies by 0.035 eV on average (1.3% of their mean size), and by at most 0.18. A finer k-mesh changed 24 cases' energies by 0.007 eV on average (0.2% of their mean size), and by at most 0.08.", "With two or more ligands on the atom, one search alone can miss a far lower form. ", "Molecules and crystals passed our check of the changes between like cases, against measured or tabulated enthalpies, which include the vibrations that these energies lack. r²SCAN+rVV10's mean errors, with their shares of the enthalpies' mean size, were 0.17 eV (5%) for 19 sublimations of halides, 0.10 eV (9%) for 13 gaseous dimers and adducts, 0.31 eV (33%) for 9 gas reactions that each exchange two to four F for Cl (half of it from InF₃ alone) and 0.33 eV (35%) for 4 reactions that form gaseous acetylacetonates. In the first two groups its values mostly lie above the enthalpies. On r²SCAN+rVV10's structures the four shares were 4, 8, 50 and 52% in HSE06-D3(BJ); 11, 10, 39 and 46% in rev-vdW-DF2; 43, 42, 41 and 53% in RPBE; 4, 5, 35 and 24% in ωB97M-V.", "Energies are electronic ones, extrapolated to no smearing, with no zero-point, thermal or entropy terms and no spin–orbit coupling. They hold for this slab and coverage, and the slab's size wasn't varied for this case.", "These are differences between minima. No barrier was calculated, nor any decomposition of the ligands, and each gas is the one written molecule, though some would condense or form larger ones."], "doubts": ["Some of these results are doubtful; see the notes after them."], "values": [{"quantity": "energy to take up the last ligand from its acid", "definition": "[the starting surface] + Hhfac → [the surface with 1 hfac on its Al atom and 1 F fewer] + HF", "eV": {"r²SCAN+rVV10": -1.75, "HSE06-D3(BJ)": -1.81, "rev-vdW-DF2": -1.38, "RPBE": -0.47, "ωB97M-V": -1.69}, "agreement": "The 4 methods with dispersion agree on the sign, and span 0.43 eV, or 25% of r²SCAN+rVV10's value. RPBE, without dispersion, has the same sign as r²SCAN+rVV10."}], "notes": ["With 1 hfac, 7 of the surface's own F have gone to new sites, and that state's energy includes this, on which the methods can differ much."], "states": {"about": "All of these are r²SCAN+rVV10's, unless a key names another method. An atom's number is its place in the cell, and a bonded neighbour is any atom within about 1.3 times the sum of the covalent radii. A slab's gap and edges are those of the whole thin slab at its k-points, surface states and underside included, so they aren't the material's own. Those points omit Γ, so they can overstate even the slab's gap, and serve only to compare states. The dipole is the whole cell's, and is positive where its positive end is on top. Numbers differ from state to state. Positions are those of the reacting atom, its ligands and their bonded neighbours, or of the atoms around a vacancy, with the vacuum along +z.", "each": [{"state": "the starting surface", "formula": "Al₆₄N₆₄H₁₂F₁₂", "bonded_neighbours_Å": {"Al123": "N107 1.96, N109 1.96, N102 1.96, F149 2.02, F147 2.03, F141 2.03"}, "bonds_that_tie_it_to_the_surface_Å": {"Al123": [1.96, 1.96, 1.96, 2.02, 2.03, 2.03]}, "bader_charges_e": {"Al123": 2.57}, "gap_eV": {"r²SCAN+rVV10": 3.6, "HSE06-D3(BJ)": 4.09}, "band_edges_from_the_vacuum_eV": {"r²SCAN+rVV10": {"highest_filled": -8.65, "lowest_empty": -5.05}, "HSE06-D3(BJ)": {"highest_filled": -9.32, "lowest_empty": -5.23}}, "dipole_e_Å": -3.21, "positions_Å": "N102 6.21 7.08 14.36; N107 3.17 7.21 14.36; N109 4.58 4.52 14.36; Al123 4.66 6.27 15.23; F141 3.05 5.74 16.34; F147 5.00 7.93 16.34; F149 5.92 5.15 16.34"}, {"state": "the surface with 1 hfac on its Al atom and 1 F fewer", "formula": "Al₆₄C₅H₁₃N₆₄O₂F₁₇", "other_starts_relaxed_by_dft_lie_higher_by_eV": [0.04, 0.05, 0.06], "bonded_neighbours_Å": {"Al123": "O152 1.75, N109 1.87, N102 1.88, N107 1.90"}, "bonds_that_tie_it_to_the_surface_Å": {"Al123": [1.87, 1.88, 1.9]}, "ligands'_bonds_to_metal_atoms_Å": ["hfac: O152–Al123 1.75, O164–Al118 1.75"], "rise_from_its_starting_place_Å": -0.2, "bader_charges_e": {"Al123": 2.53, "O152": -1.39, "O164": -1.39, "sum over the ligands": -0.87}, "gap_eV": {"r²SCAN+rVV10": 3.06, "HSE06-D3(BJ)": 3.39}, "band_edges_from_the_vacuum_eV": {"r²SCAN+rVV10": {"highest_filled": -8.38, "lowest_empty": -5.32}, "HSE06-D3(BJ)": {"highest_filled": -8.91, "lowest_empty": -5.52}}, "dipole_e_Å": -3.41, "positions_Å": "N102 6.22 7.19 14.42; N107 3.10 7.16 14.48; N109 4.65 4.51 14.43; Al118 7.76 6.27 15.04; Al123 4.69 6.28 15.03; O152 4.75 6.22 16.77; C153 4.94 6.35 18.01; C154 3.65 6.45 18.86; F155 3.63 7.60 19.53; F156 3.61 5.45 19.74; F157 2.56 6.38 18.09; C158 6.16 6.41 18.66; C159 7.38 6.35 18.01; C160 8.67 6.47 18.86; F161 8.72 5.48 19.75; F162 8.68 7.63 19.52; F163 9.76 6.41 18.09; O164 7.56 6.20 16.78; H165 6.16 6.52 19.74"}, {"state": "Hhfac", "formula": "C₅H₂O₂F₆", "bonded_neighbours_Å": {"H1": "O14 1.01"}, "bader_charges_e": {"H1": 0.65, "O14": -1.16}}, {"state": "HF", "formula": "HF", "bonded_neighbours_Å": {"H1": "F2 0.92"}, "bader_charges_e": {"H1": 0.72, "F2": -0.72}}]}, "notes_on_the_results": {"doubts": ["The slab is undoped, so the field of the crystal's spontaneous polarisation isn't screened by carriers. Its lowest empty level lies at its back, which narrows its gap and can take an adsorbate's electron."]}, "run_times": ["r²SCAN+rVV10 relaxation in our DFT code, with the learned potential PET-MAD choosing the steps, 5 runs (152 to 165 atoms): 116 to 744 s each on 16 vCPUs (AMD EPYC, Intel Xeon).", "r²SCAN+rVV10 single point in our DFT code, with a search for lower electronic states, 5 runs (152 to 165 atoms): 185 to 367 s each on 16 vCPUs (AMD EPYC, Intel Xeon).", "search for low forms with the learned potential PET-MAD and D3(BJ), 2 runs (152 to 165 atoms): 3,574 to 5,016 s each on 16 vCPUs (AMD EPYC, Intel Xeon).", "rev-vdW-DF2 single point in our DFT code, with a search for lower electronic states, 2 runs (152 to 165 atoms): 279 to 305 s each on 16 vCPUs (Intel Xeon).", "RPBE single point in our DFT code, with a search for lower electronic states, 2 runs (152 to 165 atoms): 114 to 186 s each on 16 vCPUs (AMD EPYC).", "HSE06-D3(BJ) single point in our DFT code, with a search for lower electronic states, 2 runs (152 to 165 atoms): 786 to 1,761 s each on 16 vCPUs (AMD EPYC, Intel Xeon).", "ωB97M-V single point in our DFT code, with a search for lower electronic states (152 atoms): 5,184 s on 16 vCPUs (Intel Xeon).", "a run of our DFT code that needed more memory (165 atoms): 1,579 s on 16 vCPUs (AMD EPYC).", "ωB97M-V single point in our DFT code, with a search for lower electronic states (165 atoms): 91 s on one H100.", "search for a molecule's low forms with the learned potential OrbMol-v2, 2 runs (2 to 15 atoms): 16 to 82 s each on 8 vCPUs (AMD EPYC).", "r²SCAN+rVV10 relaxation of a molecule in our DFT code, with the learned potential OrbMol-v2 choosing the steps, 2 runs (2 to 15 atoms): 12 to 27 s each on 16 vCPUs (AMD EPYC).", "r²SCAN+rVV10 single point of a molecule in our DFT code, with a search for lower electronic states (15 atoms): 29 s on 16 vCPUs (AMD EPYC).", "rev-vdW-DF2 single point of a molecule in our DFT code, with a search for lower electronic states (15 atoms): 20 s on 16 vCPUs (AMD EPYC).", "RPBE single point of a molecule in our DFT code, with a search for lower electronic states (15 atoms): 13 s on 16 vCPUs (AMD EPYC).", "HSE06-D3(BJ) single point of a molecule in our DFT code, with a search for lower electronic states (15 atoms): 19 s on one H200.", "ωB97M-V single point of a molecule in our DFT code, with a search for lower electronic states (15 atoms): 22 s on one H200.", "r²SCAN+rVV10 single point of a molecule in our DFT code, with a search for lower electronic states (2 atoms): 32 s on 8 vCPUs (AMD EPYC).", "rev-vdW-DF2 single point of a molecule in our DFT code, with a search for lower electronic states (2 atoms): 18 s on 8 vCPUs (AMD EPYC).", "RPBE single point of a molecule in our DFT code, with a search for lower electronic states (2 atoms): 9 s on 8 vCPUs (AMD EPYC).", "HSE06-D3(BJ) single point of a molecule in our DFT code, with a search for lower electronic states (2 atoms): 19 s on 8 vCPUs (AMD EPYC).", "ωB97M-V single point of a molecule in our DFT code, with a search for lower electronic states (2 atoms): 66 s on 8 vCPUs (AMD EPYC)."]}